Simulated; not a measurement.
{"formula": "Sc6Sn2O", "space_group": "Fm-3m", "property": "relaxed structure and formation energy", "method": {"name": "r²SCAN", "program": "dft", "known_error": "On alloys and other crystals with few anions or none in our tests, it missed measured formation enthalpies by 0.05 eV per atom and volumes by 1.5% on average. Its competing phases and elements may have used one too. Put on one zero, their energies agreed within 0.13 meV per atom in nine of ten, but about one magnetic run in fifty ended in another state."}, "notes": ["A learned potential took the relaxation's first steps, and DFT finished it. No distortion of lower symmetry was looked for, except any that an order of spins or orbitals brings, so the crystal may be unstable against one.", "The values with spin–orbit coupling rest on a further run, with no atom moved and the spins started along c. All the others leave it out.", "The hull is built from a list of measured and predicted phases of these elements, in the same method. Most of those were relaxed by a learned potential and then loosely by DFT, which in a few left the potential's cell as it was.", "In our tests the cohesive energies of 22 transition metals missed by 0.4 eV per atom on average, and a compound carries its elements' errors in proportion.", "The states at the Fermi level are averaged over about 0.1 eV.", "r²SCAN can give a metal moments that are too large, or that the real one lacks, and can choose the wrong order."], "values": {"formation_energy_eV_per_atom": -1.118, "energy_above_hull_meV_per_atom": 47, "cohesive_energy_eV_per_atom": 4.84, "band_gap_eV": 0.0, "states_at_fermi_level_per_eV_per_atom": 0.53, "unenhanced_sommerfeld_coefficient_mJ_per_K2_per_mol_of_atoms": 1.24, "density_g_per_cm3": 4.84, "volume_Å3_per_atom": 19.96, "magnetic_order": "ferromagnetic", "kind_of_order_is_decided_in_this_method": true, "net_moment_μB_per_formula_unit": 4.48, "formation_energy_with_spin_orbit_eV_per_atom": -1.119, "band_gap_with_spin_orbit_eV": 0.0, "states_at_fermi_level_with_spin_orbit_per_eV_per_atom": 0.52, "dimensions_of_bonding": 3, "is_polar": false, "nearest_neighbours_Å": {"Sc–O": 2.25, "Sc–Sn": 3.17}, "neighbours": {"Sc": "1 O at 2.25 Å, 8 Sc (4 at 3.15 and 4 at 3.18 Å) and 4 Sn at 3.17 Å", "Sn": "12 Sc at 3.17 Å [cuboctahedron]", "O": "6 Sc at 2.25 Å [OSc₆ octahedron]"}, "lowest_mixture_of_other_formulas": [{"formula": "Sc3Sn", "space_group": "P6_3/mmc", "share_of_atoms": 0.667, "formation_energy_eV_per_atom": -0.509, "structure_is_from": "the Materials Project"}, {"formula": "Sc2O3", "space_group": "Ia-3", "share_of_atoms": 0.185, "formation_energy_eV_per_atom": -3.857, "structure_is_from": "the Materials Project"}, {"formula": "Sc5Sn3", "space_group": "P6_3/mcm", "share_of_atoms": 0.148, "formation_energy_eV_per_atom": -0.753, "structure_is_from": "the Materials Project"}], "energy_above_that_mixture_meV_per_atom": 47}, "structure": {"cell": {"a": 8.956}, "sites": [["Sc", "24e", 0.2514, 0, 0], ["Sn", "8c", 0.25, 0.25, 0.25], ["O", "4a", 0, 0, 0]], "relaxed_in": "r²SCAN", "before_relaxation": {"source": "a calculated one from the Alexandria database", "space_group": "Fm-3m", "cell": {"a": 8.983}, "sites": [["Sc", "24e", 0.2486, 0, 0], ["Sn", "8c", 0.25, 0.25, 0.25], ["O", "4a", 0, 0, 0]]}}, "notes_on_the_results": {"notes": ["The formation energy is relative to hcp Sc (ferromagnetic in r²SCAN, unlike the real metal; the moments lower it by about 40 meV per atom), grey Sn and O₂ molecules.", "Another structure of this formula, one from Alexandria in space group P-3m1, lies 41 meV per atom below the crystal. That structure has a formation energy of −1.160 eV per atom and 19.9 Å³ per atom, and is listed with 9 atoms in its primitive cell. On its own mesh of k-points, that structure's gap is zero in r²SCAN (a full calculation may find another magnetic order)."]}, "run_times": {"relaxation_and_ground_state": ["The learned potential PET-MAD, first guess at the structure, which DFT may not use (9 atoms): 13 s on 4 vCPUs (AMD EPYC).", "r²SCAN single point, 7 runs (9 atoms): from 8 s (7×7×7 k-mesh, light settings) to 19 s (8×8×8 k-mesh, spin-polarised) on 4 vCPUs (AMD EPYC), summing to 88 s.", "r²SCAN single point, 6 runs (18 atoms, spin-polarised): from 12 s to 23 s (both of those: 216 k-points, light settings) on 16 vCPUs (AMD EPYC), summing to 90 s.", "r²SCAN relaxation, 4 runs (spin-polarised): from 8 s (9 atoms, 6×6×6 k-mesh, 4 steps) to 57 s (9 atoms, 6×6×6 k-mesh, 5 steps) on 16 vCPUs (AMD EPYC), summing to 1.9 min.", "r²SCAN relaxation (9 atoms, 6×6×6 k-mesh, 5 steps): 14 s on 4 vCPUs (AMD EPYC).", "r²SCAN single point, 2 runs (9 atoms, 7×7×7 k-mesh, spin-polarised, light settings): 53 to 93 s each on 4 vCPUs (AMD EPYC).", "r²SCAN relaxation (9 atoms, 8×8×8 k-mesh, spin-polarised, 4 steps): 2.1 min on 16 vCPUs (AMD EPYC).", "r²SCAN single point with band energies (9 atoms, 8×8×8 k-mesh, bands at 68 k-points, spin-polarised): 13 s on 16 vCPUs (AMD EPYC).", "r²SCAN single point with density of states (9 atoms, 5×5×5 k-mesh, 10×10×10 k-mesh for the density of states, spin-polarised): 17 s on 4 vCPUs (AMD EPYC).", "r²SCAN+SOC single point with density of states (9 atoms, 5×5×5 k-mesh, 10×10×10 k-mesh for the density of states): 68 s on 16 vCPUs (AMD EPYC).", "Together these used 2.1 vCPU-hours."]}}